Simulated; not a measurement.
{"formula": "Sr2NiIrO6", "space_group": "Fm-3m", "property": "orbital make-up of the electronic states", "method": {"name": "r²SCAN+U (U = 2.4 eV on Ni), with Löwdin's projections of the states", "program": "our DFT code", "known_error": "In our tests on eleven compounds of Cr to Ni, VASP's U, which acts on other orbitals than our DFT code's, gave the d states 1 to 9 points more of the valence edge, in one made the lowest empty state another band's, and moved the d states' centre up by up to 0.4 eV and the anion's p down by up to 0.6 in the five where those were compared, while another choice of orbitals often changes a share by 10 to 60% of itself."}, "notes": ["Our DFT code projects the states on free atoms' orbitals, made orthogonal by Löwdin's method, and our own script averages over energy, so counts and shares are approximate.", "A shell's centre is the mean energy of the middle 80% of its filled states, over all its element's atoms, and its marks are the means around their 10% and 90% points. Its count includes its share of the bonds, so a formally empty shell has one too.", "What a shell has below the lowest energy that is counted, as in the 2s bands of N, O and F, is left out, so its count can be short.", "Energies are from the valence-band top, and states are counted down to −12 eV. A shell may have gaps between its marks, so its centre is a mean and needn't be a level. Weight in a distant band can pull a mark far out, and the centre too.", "The U lowers the filled states of the shell that it acts on and raises the empty ones, so these figures depend on its size.", "The shares of the highest filled and the lowest empty state are means over any states that are degenerate with them. Those within 0.3 eV can differ, since a flatter band nearby can outweigh that state.", "The rest of the states lies in shells that aren't named, such as most elements' outer s, or in no orbital, as between the atoms. Most metals' empty p shells aren't projected on, so their neighbours' counts and shares take in part of that weight.", "The empty d shell of Sr is projected on for the shares, and not for the counts.", "The d shell of Sr is wide enough to take in part of the neighbours' states, so its weight in the filled states can be too high.", "These states are calculated without spin–orbit coupling, which would split Ir 5d.", "The remaining notes are on the crystal's structure and ground state.", "The magnetic orders were compared without spin–orbit coupling, which is strong on Ir, and can change which is lowest.", "r²SCAN+U can choose the wrong magnetic order, or give one to a crystal that really has none."], "caution": "The crystal's structure or ground state is in some doubt; see the notes after the results.", "values": {"filled_shells": {"Ni 3d": {"electrons_per_atom": 8.1, "centre_eV": -3.41, "lower_mark_eV": -5.9, "upper_mark_eV": -1.2}, "Ir 5d": {"electrons_per_atom": 6.0, "centre_eV": -5.37, "lower_mark_eV": -7.2, "upper_mark_eV": -0.5}, "O 2p": {"electrons_per_atom": 5.1, "centre_eV": -3.08, "lower_mark_eV": -6.5, "upper_mark_eV": -0.9}}, "shares_within_0.3_eV_of_the_valence_band_top_percent": {"O 2p": 59, "Ir 5d": 34, "Sr 4d": 3, "Ni 3d": 2, "the rest": 2}, "shares_within_0.3_eV_of_the_conduction_band_bottom_percent": {"Ir 5d": 48, "O 2p": 41, "Sr 4d": 5, "Ni 3d": 3, "the rest": 3}, "shares_of_the_highest_filled_state_percent": {"O 2p": 61, "Ir 5d": 35, "Sr 4d": 3, "the rest": 1}, "shares_of_the_lowest_empty_state_percent": {"Ir 5d": 48, "O 2p": 31, "Ni 3d": 10, "Sr 4d": 8, "the rest": 3}}, "structure": {"cell": {"a": 7.871}, "sites": [["Sr", "8c", 0.25, 0.25, 0.25], ["Ni", "4a", 0, 0, 0], ["Ir", "4b", 0.5, 0.5, 0.5], ["O", "24e", 0.2562, 0, 0]], "relaxed_in": "r²SCAN+U (U = 2.4 eV on Ni)", "starting_structure": "a calculated one from the Open Quantum Materials Database"}, "ground_state": {"method": "r²SCAN+U", "program": "our DFT code", "energy_above_hull_meV_per_atom": 8, "magnetic_order": "antiferromagnetic"}, "notes_on_the_results": {"notes": ["The remaining notes are on the crystal's structure and ground state.", "The crystal lies 8 meV per atom above another structure of this formula, one from the Materials Project in space group I4/m.", "In its magnetic order, a distortion shifts atoms by up to 0.01 Å, which is averaged out in the structure that is given.", "The crystal has moments on Ir, which has no U, and in our tests on such compounds the gap in r²SCAN+U was typically a third of HSE06's."]}, "run_times": {"this_property": ["Our DFT code, r²SCAN+U single point with density of states, 2 runs (40 atoms, 108 k-points, 400-point k-mesh for the density of states, spin-polarised): 2.2 to 2.8 min each on 16 vCPUs (AMD EPYC).", "Of these, the runs added for the analysis of the shells (methods run: r²SCAN+U) used 45 vCPU-minutes.", "Of these, the runs added for the analysis of the band edges (methods run: r²SCAN+U) used 35 vCPU-minutes.", "A calculation may also rest on runs that weren't added for it."]}}